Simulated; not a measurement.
{"formula": "Gd2GaGe", "space_group": "Amm2", "property": "electric field gradients and quadrupole couplings", "method": {"name": "r²SCAN", "program": "dft", "known_error": "In our tests on 74 crystals, none a known magnet or with a U, 83 quadrupole couplings lay typically 10% from the measured ones, but small ones can be far off, and in four salts with nearly degenerate d orbitals Fe's Mössbauer splittings were mostly 1.6 to 3 times too large."}, "notes": ["The gradients are for atoms at rest. Vzz is the tensor's principal value of largest size. A coupling is the size of eQVzz/h, for the isotope's tabulated quadrupole moment Q (Stone, IAEA, INDC(NDS)-0833, 2021). A site's number counts its element's sites in the structure's order.", "Spin–orbit coupling is left out, which can move the gradients at and beside Gd. In our tests it moved some heavy elements' by next to nothing, and Bi's in Bi₂Se₃ by over half.", "The gradient at Gd1 and Gd2 is less sure than the known error says: in our tests on three metals, Gd's was 0.4 to 1.6 times the measured one.", "The gradients are those of the magnetic state, whose order, uneven filling of the orbitals or slight distortion can give a site a gradient or an asymmetry that the structure's symmetry forbids. Where it makes a site's atoms differ, the largest is given. An NQR line leaves out the hyperfine field of that order, which would split it.", "The remaining notes are on the crystal's structure and ground state.", "r²SCAN can choose the wrong magnetic order in a metal."], "caution": "Some of these results are doubtful; see the notes after them.", "values": {"sites": {"Gd1": {"Vzz_1e21_V_per_m2": 2.77, "asymmetry": 0.31, "isotope": "155Gd", "quadrupole_coupling_size_MHz": 85.0, "highest_NQR_line_MHz": 43.2}, "Gd2": {"Vzz_1e21_V_per_m2": -7.0, "asymmetry": 0.33, "isotope": "155Gd", "quadrupole_coupling_size_MHz": 215, "highest_NQR_line_MHz": 109}, "Ga": {"Vzz_1e21_V_per_m2": -6.14, "asymmetry": 0.85, "Vzz_axis": "along b", "isotope": "69Ga", "quadrupole_coupling_size_MHz": 25.4, "highest_NQR_line_MHz": 14.1}, "Ge": {"Vzz_1e21_V_per_m2": -6.09, "asymmetry": 0.53, "isotope": "73Ge", "quadrupole_coupling_size_MHz": 28.9, "highest_NQR_line_MHz": 4.7}}}, "structure": {"cell": {"a": 4.043, "b": 4.324, "c": 10.904}, "sites": [["Gd", "2a", 0, 0, 0], ["Gd", "2b", 0.5, 0, 0.2834], ["Ga", "2a", 0, 0, 0.7164], ["Ge", "2b", 0.5, 0, 0.5677]], "relaxed_in": "r²SCAN", "starting_structure": "a calculated one from the Open Quantum Materials Database"}, "ground_state": {"method": "r²SCAN", "program": "dft", "energy_above_hull_meV_per_atom": 0, "magnetic_order": "ferromagnetic", "kind_of_order_is_decided_in_this_method": false}, "notes_on_the_results": {"notes": ["By Löwdin's projections, Ga's p orbital along the axis of Vzz holds 0.93 electrons, and the two across it 0.75 each on average. These counts move charge from anions to cations, so they compare only between sites with like neighbours, and to about 0.03 electron. In our tests an imbalance of under 0.2 electron followed the gradient poorly.", "At Gd1, Gd2 and Ge, a coarser mesh of k-points may change the gradient by up to a quarter, or by 0.04 × 10²¹ V/m² where it is small.", "Where the asymmetry is near 1, Vzz's sign and axis say little.", "The remaining notes are on the crystal's structure and ground state.", "The magnetic order is undecided, since the lowest states are too close to rank with confidence."]}, "run_times": {"this_property": ["r²SCAN single point with electric field gradients, 2 runs (4 atoms, spin-polarised): 2.6 min (4,000 k-points) and 4.5 min (10,880 k-points) on 16 vCPUs (Intel Xeon).", "r²SCAN single point (4 atoms, 2,160 k-points, spin-polarised): 40 s on 16 vCPUs (AMD EPYC).", "Together these used 2.1 vCPU-hours."]}}